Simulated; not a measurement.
{"formula": "BiSb7Te12", "space_group": "C2/m", "property": "point defect", "of": {"defect": "Eu on Bi's site"}, "method": {"name": "HSE06 supercell at one k-point, with the atoms held where r²SCAN+rVV10 left them after a search in PBEsol, and corrected for its size", "program": "VASP 6.6.1, with our DFT code for the band gap and the permittivities, and pydefect 0.10.1 for the correction", "known_error": "Levels of a 4f shell weren't checked against measurement, but in r²SCAN Eu's lay 1.1 and 2.9 eV nearer the valence band, in two crystals, than an empirical model of spectra puts them."}, "notes": ["Where Eu has a partly filled d or f shell, its levels are less sure, since its structures and spins come from semilocal functionals, and a hybrid too can misplace such a shell. Spin–orbit coupling is left out, though it is strong in the f shell of Eu.", "Each charge's spin was set by Hund's rule. An electron that might trap itself beside it wasn't sought. Only the nearest neighbours are listed, so longer bonds may be left out.", "The remaining notes are on the crystal's structure and ground state.", "The ground state's band edges weren't searched for again with spin–orbit coupling, so its gap with that may be too wide. The ground state's two gaps alone don't show whether spin–orbit coupling has inverted the bands.", "Without spin–orbit coupling, the gap in r²SCAN+rVV10 of a compound of Pb, Bi or Po can be far wider than the real one, as it is in PbTe and Bi₂Te₃.", "With spin–orbit coupling a gap in r²SCAN+rVV10 is usually too narrow, unless the bands are inverted, so it needn't be nearer the real one than the gap without."], "caution": "Some of these results are doubtful; see the notes after them.", "values": {"host_band_gap_eV": 0.48, "stable_charges": [0, -1], "further_charges_may_be_stable": true, "transition_levels": [{"charges": "0/-1", "above_valence_band_eV": null, "below_conduction_band_eV": null}]}, "structure": {"cell": {"a": 14.898, "b": 17.192, "c": 11.474, "beta": 115.62}, "sites": [["Bi", "4i", 0.1035, 0, 0.8066], ["Sb", "4i", 0.3949, 0, 0.1879], ["Sb", "8j", 0.1004, 0.2498, 0.8055], ["Sb", "8j", 0.146, 0.375, 0.1919], ["Sb", "8j", 0.1477, 0.1257, 0.1908], ["Te", "2a", 0, 0, 0], ["Te", "2b", 0, 0.5, 0], ["Te", "4g", 0, 0.2499, 0], ["Te", "4i", 0.2198, 0, 0.6411], ["Te", "4i", 0.2852, 0, 0.3531], ["Te", "8j", 0.0341, 0.3754, 0.3547], ["Te", "8j", 0.0393, 0.1284, 0.3591], ["Te", "8j", 0.215, 0.2503, 0.6455], ["Te", "8j", 0.2491, 0.3741, -0.0004]], "relaxed_in": "r²SCAN+rVV10", "starting_structure": "an ordered model of a disordered alloy, made by putting other elements into a structure from the Materials Project or the Crystallography Open Database and relaxing it with the learned potential PET-OMat"}, "ground_state": {"method": "r²SCAN+rVV10", "program": "our DFT code", "energy_above_hull_meV_per_atom": 0, "magnetic_order": "none"}, "notes_on_the_results": {"notes": ["Charges from 0 to −2 were calculated, in a supercell of 80 atoms whose images lie 13.7 Å apart. There, at one mean-value k-point, away from Γ, VASP relaxed ten defect structures with PBEsol, and then, with r²SCAN+rVV10, the best at each charge that the defect held. A relaxation stops, often at its first step in the second functional, once it is predicted to gain under 4 meV more in the first or 8 meV in the second, and that gain is counted. One that runs out of steps may have up to 50 meV left. The size correction (after Kumagai and Oba) uses a static permittivity of 24 to over 200 by axis, from our DFT code's perturbation theory with r²SCAN. That functional gives this crystal a direct gap of only 0.34 eV, so the permittivity is a rough one, from a coarse k-mesh that avoids the points of high symmetry.", "VASP then ran HSE06 on three of the defect's structures and on the perfect cell, with the atoms held. Those are the states that were stable in r²SCAN or might become so, with any other spin that lay lowest in PBEsol but that neither of the two could hold, and the hybrid hasn't tested any other charge. The valence-band top is the perfect cell's highest level, moved by r²SCAN's step from its k-point to the true top, and the gap of 0.5 eV is HSE06's by our DFT code. These values leave out spin–orbit coupling, which narrows the ground state's gap by 0.14 eV.", "As the Fermi level rises through the gap, the defect's charge goes from 0 to −1. (0/−1) isn't settled: at a charge of 0, a further hole may well be held like the one before it, but this method can't show by how much. It isn't known whether the defect can turn positive.", "Counting from the valence-band top, the study from r²SCAN+rVV10's energies, in the same gap, has (0/−1) not settled.", "At a charge of −1, with seven unpaired electrons and 99% of the atoms' spin on one Eu, it has 6 Te at 3.18 Å, where Bi had 6 Te at 3.07 to 3.20 Å.", "In HSE06 some of the charge is in a band at a charge of 0 and −2, so those are left out.", "These further numbers aren't settled. A state at a charge of 0 isn't counted, since some of the charge is in a band. If it is counted, then by HSE06's own states, at 0, −1 and −2, (0/−1) lies 0.16 eV inside the valence band. The energy of so spread a hole depends on the cell. At its one k-point, the perfect crystal's highest filled level lies 0.22 eV below the valence-band top, and the hole gains up to 0.05 eV by exchange with itself."]}, "run_times": {"this_property": ["Our DFT code, r²SCAN single point (40 atoms, 8 k-points): 31 s on 4 vCPUs (Intel Xeon).", "Our DFT code, r²SCAN single point (40 atoms, 36 k-points): 30 s on 16 vCPUs (AMD EPYC).", "Our DFT code, r²SCAN single point with band energies, 4 runs (40 atoms, 3×3×3 k-mesh): from 37 s (bands at 30 k-points) to 77 s (bands at 59 k-points) on 16 vCPUs (AMD EPYC), summing to 3.2 min.", "Our DFT code, r²SCAN single point with band energies (40 atoms, 18 k-points, bands at 4 k-points): 75 s on 4 vCPUs (Intel Xeon 6975P-C).", "Our DFT code, HSE06 single point with band energies (40 atoms, 4 k-points, bands at 5 k-points): 10 min on 32 vCPUs (AMD EPYC).", "Our DFT code, r²SCAN DFPT permittivity and Born charges with their ground state (40 atoms, 9 k-points): 3.4 min on one H100 GPU.", "Our DFT code, r²SCAN DFPT Γ-point phonons with their ground state (40 atoms, 9 k-points): 11 s on one H100 GPU.", "pydefect, finite-size charge corrections, 11 runs: 2 to 4 s each on 4 vCPUs (AMD EPYC), summing to 34 s.", "Its runs, timed or not, include those on the perfect crystal, and the semilocal search for the defect's structures."]}}